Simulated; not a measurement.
{"formula": "Sr3Ir2Sn2", "space_group": "Pbcm", "property": "plasma frequency and Fermi velocity", "method": {"name": "r²SCAN", "program": "The DFT code and BoltzTraP2 26.3.1", "known_error": "In our tests on 28 metals, its plasma frequencies missed the measured ones by 13% in the median and were mostly too high, most of all in the magnets Fe and FeSn, at 1.7 and 2.6 times the measured."}, "notes": ["BoltzTraP2 interpolated the bands from 2387 irreducible k-points. The sums over the Fermi surface are at 300 K, without spin–orbit coupling. The plasma frequency is Drude's, unscreened. All electrons are taken to have one mean free path λ, which isn't calculated. Correlations that make electrons heavier are left out."], "structure": {"cell": {"a": 6.221, "b": 8.443, "c": 14.379}, "sites": [["Sr", "4d", 0.1291, 0.2374, 0.25], ["Sr", "8e", 0.3514, 0.6048, 0.5942], ["Ir", "8e", 0.1325, 0.5304, 0.0905], ["Sn", "4c", 0.1129, 0.25, 0], ["Sn", "4d", 0.348, 0.586, 0.25]], "relaxed_in": "r²SCAN", "starting_structure": "a calculated one from the Alexandria database"}, "values": {"plasma_frequency_eV": 1.75, "rms_fermi_velocity_1e5_m_per_s": 2.91, "resistivity_times_mean_free_path_1e-16_ohm_m2": 50.2, "lowest_plasma_frequency_eV": 1.08, "highest_plasma_frequency_eV": 2.15, "resistivity_times_mean_free_path_along_best_axis_1e-16_ohm_m2": 36.2, "resistivity_times_mean_free_path_along_worst_axis_1e-16_ohm_m2": 108}, "ground_state": {"method": "r²SCAN", "program": "dft", "energy_above_hull_meV_per_atom": 14, "magnetic_order": "none"}, "notes_on_the_results": {"notes": ["The plasma frequency is 2.15 eV along b, 1.84 along c and 1.08 along a, with a root mean square of 1.75. On their own k-mesh, these sums have 0.37 states per eV and atom at the Fermi level.", "The resistivity times λ is 36.2 × 10⁻¹⁶ Ω m² along b, 43.8 along c and 108 along a, with a harmonic mean of 50.2."]}, "run_times": {"this_property": ["r²SCAN single point with band energies, 15 runs (28 atoms, 60 k-points): from 24 s (bands at 64 k-points) to 6.6 min (bands at 597 k-points) on 16 vCPUs, summing to 50 min.", "BoltzTraP2, band interpolation and Boltzmann transport, 6 runs (28 atoms): from 2 s (9 bands, 28 irreducible k-points) to 33 s (10 bands, 2,387 irreducible k-points) on 4 vCPUs (AMD EPYC), summing to 49 s.", "Together these used 13 vCPU-hours."]}}